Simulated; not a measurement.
{"formula": "KCaUCl6", "space_group": "P-31c", "property": "phonon spectrum", "method": {"name": "harmonic phonons by finite displacements in r²SCAN+U", "program": "The DFT code for the forces and phonopy 4.13 for the interpolation, with our own scripts for the force constants and sums", "known_error": "In our tests of r²SCAN on magnetic insulators, mostly with a U, the highest optical frequency at Γ, without any longitudinal shift, was typically 1% from the measured one and at worst 35% (17 crystals), and the entropy, which lacks the spins' part, up to 22% too low (4)."}, "notes": ["The force constants are from frozen waves at 4 distinct wavevectors, on a superlattice that is at least 14 Å across.", "The LO–TO splitting is from Born charges and ε∞ found by perturbation theory with PBEsol+U, on the crystal as relaxed in PBEsol+U, with a U of 4 eV on uranium, so the longitudinal modes and the highest frequency are less sure than the rest.", "The optical frequencies at Γ are without the shift of the longitudinal modes.", "The sums over the modes are given whether or not the crystal survives to each temperature, and leave out anharmonicity, thermal expansion and the spins' part.", "An instability between the calculated wavevectors could be missed, as could a weak one to a uniform strain.", "The Debye temperature is that of a Debye spectrum with the same mean frequency, and can lie far from the usual one, which rests on the sound waves.", "The dispersion's lines are in the reciprocal axes of the conventional cell, and run from Γ up to the wave that doubles the primitive cell. A point with * is interpolated, which is least sure for the lowest branches, and can make a real mode imaginary. At ζ = 0 the longitudinal modes have their shift for that direction.", "The vibrations are calculated without spin–orbit coupling, which can shift them with such heavy atoms.", "The remaining notes are on the crystal's structure and ground state.", "The ground state's moments on uranium are the spins alone, without the orbital moments that spin–orbit coupling brings. The real moments on uranium, and their order, may be quite different, or they may vanish.", "In our tests on UO₂, CeO₂ and CeF₃, the gap in r²SCAN+U was about 1 to 3 eV too narrow (against the measured gaps in Chen and Kaltsoyannis, J. Phys. Chem. C 126, 11426, 2022; Lukens et al., Chemical Science, 2023; and Itoh et al., Journal of Luminescence, 2009).", "With spin–orbit coupling a gap in r²SCAN+U is usually too narrow, so it needn't be nearer the real one than the gap without.", "r²SCAN+U can choose the wrong magnetic order, or give one to a crystal that really has none."], "caution": "The crystal's structure or ground state is in some doubt; see the notes after the results.", "structure": {"cell": {"a": 7.222, "c": 13.157}, "sites": [["K", "2b", 0, 0, 0], ["Ca", "2c", "1/3", "2/3", 0.25], ["U", "2d", "2/3", "1/3", 0.25], ["Cl", "12i", 0.0039, 0.3667, 0.1343]], "relaxed_in": "r²SCAN+U (U = 1 eV on uranium)", "starting_structure": "a calculated one from the Alexandria database"}, "values": {"has_imaginary_modes": false, "highest_frequency_cm-1": 276, "optical_frequencies_at_gamma_cm-1": [29, 29, 31, 41, 44, 44, 52, 59, 59, 59, 74, 78, 78, 82, 84, 88, 88, 90, 90, 100, 100, 107, 117, 126, 126, 133, 133, 156, 156, 159, 159, 196, 197, 198, 200, 200, 200, 200, 200, 204, 204, 205, 205, 236, 237, 237, 238, 238, 242, 244, 270], "highest_longitudinal_frequency_at_gamma_cm-1": 276, "frequencies_at_zone_boundary_cm-1": {"M": [18, 18, 25, 33, 34, 41, 47, 48, 54, 54, 55, 60, 60, 62, 66, 69, 77, 79, 88, 89, 92, 92, 104, 106, 109, 110, 123, 123, 126, 136, 159, 159, 160, 161, 196, 197, 198, 199, 199, 201, 203, 203, 208, 214, 220, 227, 231, 236, 237, 241, 242, 244, 262, 269], "A": [18, 18, 18, 18, 23, 23, 52, 52, 52, 52, 53, 53, 65, 65, 82, 82, 84, 84, 84, 84, 95, 95, 95, 95, 117, 117, 130, 130, 130, 130, 157, 157, 157, 157, 198, 198, 199, 199, 200, 200, 200, 200, 204, 204, 204, 204, 237, 237, 237, 237, 243, 243, 271, 271], "L": [22, 22, 26, 26, 36, 36, 49, 49, 51, 51, 57, 57, 62, 62, 71, 71, 79, 79, 82, 82, 96, 96, 98, 98, 117, 117, 121, 121, 130, 130, 159, 159, 160, 160, 197, 197, 199, 199, 200, 200, 202, 202, 210, 210, 224, 224, 234, 234, 239, 239, 243, 243, 265, 265]}, "dispersion_cm-1": {"(ζ, 0, 0)": {"ζ = 0": [0, 0, 0, 29, 29, 31, 41, 44, 44, 52, 59, 59, 59, 74, 78, 80, 82, 84, 88, 88, 90, 91, 100, 106, 107, 117, 126, 126, 133, 135, 156, 156, 159, 159, 196, 197, 198, 200, 200, 200, 200, 200, 204, 205, 205, 228, 236, 237, 238, 238, 242, 244, 270, 276], "ζ = 1/4*": [13, 20, 23, 28, 36, 41, 42, 44, 47, 51, 55, 60, 62, 67, 68, 68, 80, 86, 86, 91, 94, 96, 100, 105, 107, 113, 124, 127, 128, 134, 158, 158, 160, 160, 196, 197, 198, 199, 200, 201, 201, 202, 206, 208, 214, 227, 232, 235, 239, 241, 242, 253, 256, 273], "ζ = 1/2": [18, 18, 25, 33, 34, 41, 47, 48, 54, 54, 55, 60, 60, 62, 66, 69, 77, 79, 88, 89, 92, 92, 104, 106, 109, 110, 123, 123, 126, 136, 159, 159, 160, 161, 196, 197, 198, 199, 199, 201, 203, 203, 208, 214, 220, 227, 231, 236, 237, 241, 242, 244, 262, 269]}, "(ζ, ζ, 0)": {"ζ = 0": [0, 0, 0, 29, 29, 31, 41, 44, 44, 52, 59, 59, 59, 74, 78, 80, 82, 84, 88, 88, 90, 91, 100, 106, 107, 117, 126, 126, 133, 135, 156, 156, 159, 159, 196, 197, 198, 200, 200, 200, 200, 200, 204, 205, 205, 228, 236, 237, 238, 238, 242, 244, 270, 276], "ζ = 1/3*": [26, 26, 35, 37, 38, 38, 46, 47, 47, 49, 50, 50, 65, 65, 69, 69, 78, 80, 80, 91, 94, 98, 99, 99, 116, 116, 121, 124, 124, 131, 158, 160, 160, 160, 198, 198, 200, 200, 200, 202, 202, 202, 206, 212, 222, 222, 233, 233, 236, 236, 248, 259, 259, 259], "ζ = 1/2": [18, 18, 25, 33, 34, 41, 47, 48, 54, 54, 55, 60, 60, 62, 66, 69, 77, 79, 88, 89, 92, 92, 104, 106, 109, 110, 123, 123, 126, 136, 159, 159, 160, 161, 196, 197, 198, 199, 199, 201, 203, 203, 208, 214, 220, 227, 231, 236, 237, 241, 242, 244, 262, 269]}, "(0, 0, ζ)": {"ζ = 0": [0, 0, 0, 29, 29, 31, 44, 44, 51, 52, 59, 59, 60, 74, 78, 78, 82, 84, 88, 88, 90, 90, 100, 100, 107, 125, 126, 126, 133, 133, 156, 156, 159, 159, 196, 198, 199, 200, 200, 200, 200, 200, 204, 204, 205, 205, 237, 237, 238, 238, 242, 244, 269, 270], "ζ = 1/4*": [10, 10, 13, 26, 26, 29, 47, 47, 52, 52, 57, 57, 61, 71, 80, 80, 81, 83, 87, 87, 92, 92, 98, 98, 111, 123, 127, 127, 132, 132, 156, 156, 158, 158, 197, 198, 199, 200, 200, 200, 200, 200, 204, 204, 205, 205, 237, 237, 238, 238, 243, 244, 270, 270], "ζ = 1/2": [18, 18, 18, 18, 23, 23, 52, 52, 52, 52, 53, 53, 65, 65, 82, 82, 84, 84, 84, 84, 95, 95, 95, 95, 117, 117, 130, 130, 130, 130, 157, 157, 157, 157, 198, 198, 199, 199, 200, 200, 200, 200, 204, 204, 204, 204, 237, 237, 237, 237, 243, 243, 271, 271]}}, "density_of_states": {"bin_width_cm-1": 20, "percent_of_modes": [2, 8, 13, 9, 10, 7, 7, 5, 2, 8, 12, 9, 6, 3]}, "mean_frequency_cm-1": 134, "mean_frequency_by_element_cm-1": {"K": 98, "Ca": 184, "U": 80, "Cl": 141}, "debye_temperature_of_the_mean_frequency_K": 258, "widest_gap_cm-1": 35, "branch_groups": [{"branches": 30, "range_cm-1": [0, 136], "kinetic_energy_percent": {"Cl": 57, "K": 19, "U": 16}}, {"branches": 4, "range_cm-1": [156, 161], "kinetic_energy_percent": {"Cl": 96}}, {"branches": 20, "range_cm-1": [196, 276], "kinetic_energy_percent": {"Cl": 75, "Ca": 19}}], "zero_point_energy_meV_per_atom": 25.0, "vibrational_free_energy_meV_per_atom": {"50 K": 23, "100 K": 16, "200 K": -10, "298 K": -48, "600 K": -208, "1000 K": -480}, "vibrational_entropy_J_per_K_mol_atoms": {"50 K": 8.1, "100 K": 18.1, "200 K": 32.3, "298 K": 41.7, "600 K": 58.7, "1000 K": 71.3}, "isochoric_heat_capacity_J_per_K_mol_atoms": {"50 K": 10.7, "100 K": 17.9, "200 K": 22.6, "298 K": 23.8, "600 K": 24.7, "1000 K": 24.8}, "isochoric_specific_heat_at_298_K_J_per_g_K": 0.405, "mean_on_site_force_constant_N_per_m": {"K": 24, "Ca": 94, "U": 162, "Cl": 53}, "rms_displacement_along_one_axis_at_298_K_Å": {"K": 0.188, "Ca": 0.173, "U": 0.169, "Cl": 0.215}, "rms_displacement_along_one_axis_at_0_K_Å": {"K": 0.071, "Ca": 0.06, "U": 0.042, "Cl": 0.073}, "rms_displacement_by_axis_at_298_K_Å": {"K": {"c": 0.179, "perpendicular to c": 0.193}, "Ca": {"c": 0.205, "perpendicular to c": 0.154}, "U": {"c": 0.201, "perpendicular to c": 0.15}, "Cl": {"c": 0.229, "perpendicular to c": 0.208}}}, "ground_state": {"method": "r²SCAN+U", "program": "dft", "energy_above_hull_meV_per_atom": 33, "magnetic_order": "ferromagnetic", "kind_of_order_is_decided_in_this_method": false}, "notes_on_the_results": {"notes": ["The zone's boundary is listed only where a wave doubles the cell. The softest mode there has 54% of its kinetic energy on U, 30% on Cl and 11% on K. K moves furthest.", "The forces are those of its calculated ferromagnetic order at 0 K.", "The remaining notes are on the crystal's structure and ground state.", "The magnetic order is undecided, since the lowest states are too close to rank with confidence. The spins lie 7.2 Å or more apart and hardly couple, so they would be paramagnetic at all but the lowest temperatures."]}, "run_times": {"this_property": ["r²SCAN+U single point (18 atoms, 32 k-points, spin-polarised): 2.4 min on 4 vCPUs (Intel Xeon).", "r²SCAN+U single point, 47 runs (spin-polarised): from 73 s (18 atoms, 32 k-points) to 16 min (36 atoms, 16 k-points) on 16 vCPUs, summing to 4.2 h.", "PBEsol+U single point, 9 runs (18 atoms, spin-polarised): from 10 s (12 k-points, light settings) to 13 min (32 k-points) on 4 vCPUs, summing to 52 min.", "PBEsol+U single point (18 atoms, 32 k-points, spin-polarised): 43 s on 16 vCPUs (Intel Xeon).", "PBEsol+U search for the lowest filling of the orbitals, 2 runs (18 atoms, 2×2×2 k-mesh, spin-polarised, light settings): 16 s to 7.4 min each on 4 vCPUs (Intel Xeon).", "PBEsol+U relaxation (18 atoms, 32 k-points, spin-polarised, 5 steps): 56 s on 16 vCPUs (Intel Xeon).", "PBEsol+U single point with band energies, 2 runs (18 atoms, 75 k-points, spin-polarised): 26 s (bands at 12 k-points) and 77 s (bands at 26 k-points) on 16 vCPUs (Intel Xeon).", "PBEsol+U DFPT permittivity and Born charges with their ground state (18 atoms, 32 k-points, spin-polarised): 98 s on 16 vCPUs (AMD EPYC).", "phonopy, phonon spectrum and thermal properties from given force constants (18 atoms): 5 s on 4 vCPUs (AMD EPYC).", "phonopy, phonon density of states from given force constants (18 atoms): 3 s on 4 vCPUs (AMD EPYC).", "phonopy, phonon dispersion from given force constants (18 atoms): 2 s on 4 vCPUs (AMD EPYC).", "Together these used 73 vCPU-hours."]}}